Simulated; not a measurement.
{"material": "Si₀.₅₉₃₇₅Ge₀.₃₄₃₇₅Sn₀.₀₆₂₅/Ge on Ge(110)", "family": "junctions of silicon, germanium and tin", "design": {"substrate": "Ge", "face": "110", "first": "Si0.59375Ge0.34375Sn0.0625", "second": "Ge"}, "junction": "Si₀.₅₉₃₇₅Ge₀.₃₄₃₇₅Sn₀.₀₆₂₅/Ge on Ge(110)", "substrate": "Ge", "face": "110", "method": "VASP. Each layer is strained to the substrate's lattice and relaxed in r²SCAN+rVV10. Its band edges are HSE06's, plus the shift that spin–orbit coupling gives the valence edge in r²SCAN. A superlattice of the two, relaxed in r²SCAN, lines them up. An alloy's conduction edge is the centre of its lowest unfolded valley. Its valence edge comes from the centre of its cell's three top levels, split again by the standard three-band formula, with its parents' calculated splitting under this strain and the cell's own strength of spin–orbit coupling.", "check_against_measurements": {"summary": "Against 19 measured junctions on (001), the barrier for holes missed by 0.10 eV on average, which passed narrowly. Most were measured by only one laboratory each, 17 have pure silicon as one side, and only three differ in tin, by up to 10%. The four barriers for electrons all join silicon to alloys with at most 35% germanium, so those in germanium-rich or tin alloys are unchecked, as are junctions of germanium with its tin alloys, the (110) face and the gaps.", "properties": {"barrier for holes": {"bar": "met", "least_change_taken_as_resolved": "0.2 eV"}, "barrier for electrons": {"bar": "missed, with only four measured junctions against the six needed, though those were 0.05 eV off on average", "least_change_taken_as_resolved": "0.2 eV"}}}, "limits": "The atoms are at rest and the interfaces abrupt. Each layer is taken as coherent and uniform, whether or not it could be grown so. This method's gaps are mostly too small, by up to about 0.3 eV in cubic III–V compounds, 0.5 in cubic II–VI ones and 0.9 in ZnO, so it can close a narrow gap that is really open. Against the centre of the top levels in cells of 256 atoms, in r²SCAN without spin–orbit coupling, an alloy's valence edge was mostly within 0.04 eV, but up to 0.12 too low in alloys of very unlike anions, whose highest, partly localised level lay up to 0.18 above it. The small cell also mixes the valleys, so the conduction edge can lie 0.3 eV above the cell's lowest level, and is then uncertain by about 0.1.", "definition": "A barrier is the step in energy that a carrier meets in passing from the first layer into the second, as the mean of the superlattice's two interfaces. For electrons it is the second layer's conduction edge less the first's, and for holes the first layer's valence edge less the second's.", "barriers_eV": {"HSE06": {"electrons": 0.16, "holes": -0.276}, "HSE06 with spin–orbit coupling": {"electrons": 0.16, "holes": -0.341}}, "alignment_as_calculated": "of type II, with electrons in the first layer and holes in the second, whose edges lie 0.56 eV apart, though its smaller barrier is near enough to zero for the method's error to change the type", "first_layer": {"material": "Si0.59375Ge0.34375Sn0.0625", "cell": "one special quasirandom structure of 32 atoms", "unstrained_a_by_Vegards_law_A": 5.576, "mean_strain_in_plane_percent": 1.33, "strain_along_growth_axis_percent": -0.77, "mean_tensile_stress_in_plane_GPa": 2.8, "mean_bond_lengths_A": {"Ge–Ge": 2.47, "Ge–Sn": 2.588, "Si–Ge": 2.421, "Si–Si": 2.381, "Si–Sn": 2.557}, "band_gap_eV": {"HSE06": 0.927, "HSE06 with spin–orbit coupling": 0.897}, "HSE06_valleys_above_conduction_edge_eV": {"Δ": [0.0, 0.0, 0.0], "X": [0.12, 0.09, 0.03], "L": [0.25, 0.27, 0.45, 0.48], "Γ": [1.19]}, "splitting_of_top_two_valence_bands_from_its_parents_under_this_strain_eV": 0.13, "small_cells_own_highest_level_above_the_valence_edge_eV": 0.063, "structure_before_relaxing": {"cell_A": [[7.99, 0.0, 0.0], [0.0, 11.3, 0.0], [0.0, 0.0, 7.824]], "symbols": ["Si", "Si", "Ge", "Ge", "Ge", "Si", "Si", "Si", "Sn", "Si", "Ge", "Sn", "Ge", "Si", "Ge", "Si", "Si", "Ge", "Si", "Si", "Si", "Si", "Si", "Si", "Si", "Ge", "Ge", "Si", "Ge", "Ge", "Si", "Si"], "positions_A": [[0.0, 0.0, 0.978], [0.0, 1.412, 2.934], [1.998, 2.825, 2.934], [1.998, 4.238, 0.978], [0.0, 0.0, 4.89], [0.0, 1.412, 6.846], [1.998, 2.825, 6.846], [1.998, 4.238, 4.89], [0.0, 5.65, 0.978], [0.0, 7.062, 2.934], [1.998, 8.475, 2.934], [1.998, 9.888, 0.978], [0.0, 5.65, 4.89], [0.0, 7.062, 6.846], [1.998, 8.475, 6.846], [1.998, 9.888, 4.89], [3.995, 0.0, 0.978], [3.995, 1.412, 2.934], [5.993, 2.825, 2.934], [5.993, 4.238, 0.978], [3.995, 0.0, 4.89], [3.995, 1.412, 6.846], [5.993, 2.825, 6.846], [5.993, 4.238, 4.89], [3.995, 5.65, 0.978], [3.995, 7.062, 2.934], [5.993, 8.475, 2.934], [5.993, 9.888, 0.978], [3.995, 5.65, 4.89], [3.995, 7.062, 6.846], [5.993, 8.475, 6.846], [5.993, 9.888, 4.89]]}, "structure_after_relaxing": {"cell_A": [[7.99, 0.0, 0.0], [0.0, 11.3, 0.0], [0.0, 0.0, 7.825]], "symbols": ["Si", "Si", "Ge", "Ge", "Ge", "Si", "Si", "Si", "Sn", "Si", "Ge", "Sn", "Ge", "Si", "Ge", "Si", "Si", "Ge", "Si", "Si", "Si", "Si", "Si", "Si", "Si", "Ge", "Ge", "Si", "Ge", "Ge", "Si", "Si"], "positions_A": [[-0.126, 0.118, 0.969], [-0.057, 1.442, 2.928], [1.986, 2.78, 2.963], [2.101, 4.167, 0.941], [-0.012, 0.008, 4.898], [-0.025, 1.468, 6.851], [2.014, 2.761, 6.815], [1.985, 4.208, 4.923], [-0.031, 5.66, 0.969], [-0.018, 7.127, 3.048], [1.999, 8.425, 3.053], [1.982, 9.96, 0.977], [-0.03, 5.617, 4.905], [-0.049, 7.156, 6.737], [1.994, 8.419, 6.733], [2.035, 9.932, 4.898], [4.116, 0.079, 0.944], [4.047, 1.391, 2.972], [5.996, 2.826, 2.962], [5.891, 4.133, 0.974], [4.006, -0.026, 4.924], [4.018, 1.419, 6.808], [5.973, 2.805, 6.816], [6.0, 4.19, 4.895], [4.032, 5.596, 0.97], [4.022, 7.013, 2.927], [6.0, 8.534, 2.949], [6.004, 9.939, 0.943], [4.018, 5.556, 4.899], [4.052, 7.042, 6.854], [6.003, 8.529, 6.829], [5.957, 9.924, 4.922]]}}, "second_layer": {"material": "Ge", "cell": "four atoms", "unstrained_a_by_Vegards_law_A": 5.65, "mean_strain_in_plane_percent": 0.0, "strain_along_growth_axis_percent": -0.0, "mean_tensile_stress_in_plane_GPa": -0.1, "mean_bond_lengths_A": {"Ge–Ge": 2.447}, "band_gap_eV": {"HSE06": 0.812, "HSE06 with spin–orbit coupling": 0.716}, "HSE06_valleys_above_conduction_edge_eV": {"L": [-0.0, -0.0, 0.0, 0.0], "Γ": [0.09], "Δ": [0.24, 0.24, 0.24], "X": [0.44, 0.44, 0.44]}, "r2SCAN_splitting_of_top_two_valence_bands_eV": 0.0, "structure_before_relaxing": {"cell_A": [[3.995, 0.0, 0.0], [0.0, 5.65, 0.0], [0.0, 0.0, 3.995]], "symbols": ["Ge", "Ge", "Ge", "Ge"], "positions_A": [[0.0, 0.0, 0.999], [0.0, 1.412, 2.996], [1.998, 2.825, 2.996], [1.998, 4.238, 0.999]]}, "structure_after_relaxing": {"cell_A": [[3.995, 0.0, 0.0], [0.0, 5.65, 0.0], [0.0, 0.0, 3.995]], "symbols": ["Ge", "Ge", "Ge", "Ge"], "positions_A": [[0.0, 0.0, 0.999], [0.0, 1.412, 2.996], [1.998, 2.825, 2.996], [1.998, 4.238, 0.999]]}}, "superlattice_before_relaxing": {"cell_A": [[7.99, 0.0, 0.0], [0.0, 11.3, 0.0], [0.0, 0.0, 31.63]], "symbols": ["Si", "Si", "Ge", "Ge", "Ge", "Si", "Si", "Si", "Sn", "Si", "Ge", "Sn", "Ge", "Si", "Ge", "Si", "Si", "Ge", "Si", "Si", "Si", "Si", "Si", "Si", "Si", "Ge", "Ge", "Si", "Ge", "Ge", "Si", "Si", "Si", "Si", "Ge", "Ge", "Ge", "Si", "Si", "Si", "Sn", "Si", "Ge", "Sn", "Ge", "Si", "Ge", "Si", "Si", "Ge", "Si", "Si", "Si", "Si", "Si", "Si", "Si", "Ge", "Ge", "Si", "Ge", "Ge", "Si", "Si", "Ge", "Ge", "Ge", "Ge", "Ge", "Ge", "Ge", "Ge", "Ge", "Ge", "Ge", "Ge", "Ge", "Ge", "Ge", "Ge", "Ge", "Ge", "Ge", "Ge", "Ge", "Ge", "Ge", "Ge", "Ge", "Ge", "Ge", "Ge", "Ge", "Ge", "Ge", "Ge", "Ge", "Ge", "Ge", "Ge", "Ge", "Ge", "Ge", "Ge", "Ge", "Ge", "Ge", "Ge", "Ge", "Ge", "Ge", "Ge", "Ge", "Ge", "Ge", "Ge", "Ge", "Ge", "Ge", "Ge", "Ge", "Ge", "Ge", "Ge", "Ge", "Ge", "Ge", "Ge"], "positions_A": [[7.864, 0.118, 0.969], [7.934, 1.442, 2.928], [1.986, 2.78, 2.963], [2.101, 4.167, 0.941], [7.979, 0.008, 4.898], [7.965, 1.468, 6.851], [2.014, 2.761, 6.815], [1.985, 4.208, 4.923], [7.959, 5.66, 0.969], [7.972, 7.127, 3.048], [1.999, 8.425, 3.053], [1.982, 9.96, 0.977], [7.96, 5.617, 4.905], [7.941, 7.156, 6.737], [1.994, 8.419, 6.733], [2.035, 9.932, 4.898], [4.116, 0.079, 0.944], [4.047, 1.391, 2.972], [5.996, 2.826, 2.962], [5.891, 4.133, 0.974], [4.006, 11.274, 4.924], [4.018, 1.419, 6.808], [5.973, 2.805, 6.816], [6.0, 4.19, 4.895], [4.032, 5.596, 0.97], [4.022, 7.013, 2.927], [6.0, 8.534, 2.949], [6.004, 9.939, 0.943], [4.018, 5.556, 4.899], [4.052, 7.042, 6.854], [6.003, 8.529, 6.829], [5.957, 9.924, 4.922], [7.864, 0.118, 8.794], [7.934, 1.442, 10.753], [1.986, 2.78, 10.788], [2.101, 4.167, 8.766], [7.979, 0.008, 12.723], [7.965, 1.468, 14.676], [2.014, 2.761, 14.639], [1.985, 4.208, 12.748], [7.959, 5.66, 8.794], [7.972, 7.127, 10.873], [1.999, 8.425, 10.878], [1.982, 9.96, 8.802], [7.96, 5.617, 12.73], [7.941, 7.156, 14.561], [1.994, 8.419, 14.558], [2.035, 9.932, 12.723], [4.116, 0.079, 8.768], [4.047, 1.391, 10.797], [5.996, 2.826, 10.787], [5.891, 4.133, 8.798], [4.006, 11.274, 12.749], [4.018, 1.419, 14.633], [5.973, 2.805, 14.641], [6.0, 4.19, 12.719], [4.032, 5.596, 8.794], [4.022, 7.013, 10.752], [6.0, 8.534, 10.773], [6.004, 9.939, 8.768], [4.018, 5.556, 12.724], [4.052, 7.042, 14.678], [6.003, 8.529, 14.654], [5.957, 9.924, 12.747], [7.99, 0.0, 16.648], [7.99, 1.412, 18.646], [1.998, 2.825, 18.646], [1.998, 4.238, 16.648], [7.99, 0.0, 20.644], [7.99, 1.412, 22.641], [1.998, 2.825, 22.641], [1.998, 4.238, 20.644], [7.99, 0.0, 24.639], [7.99, 1.412, 26.636], [1.998, 2.825, 26.636], [1.998, 4.238, 24.639], [7.99, 0.0, 28.634], [7.99, 1.412, 30.631], [1.998, 2.825, 30.631], [1.998, 4.238, 28.634], [7.99, 5.65, 16.648], [7.99, 7.062, 18.646], [1.998, 8.475, 18.646], [1.998, 9.888, 16.648], [7.99, 5.65, 20.644], [7.99, 7.062, 22.641], [1.998, 8.475, 22.641], [1.998, 9.888, 20.644], [7.99, 5.65, 24.639], [7.99, 7.062, 26.636], [1.998, 8.475, 26.636], [1.998, 9.888, 24.639], [7.99, 5.65, 28.634], [7.99, 7.062, 30.631], [1.998, 8.475, 30.631], [1.998, 9.888, 28.634], [3.995, 0.0, 16.648], [3.995, 1.412, 18.646], [5.993, 2.825, 18.646], [5.993, 4.238, 16.648], [3.995, 0.0, 20.644], [3.995, 1.412, 22.641], [5.993, 2.825, 22.641], [5.993, 4.238, 20.644], [3.995, 0.0, 24.639], [3.995, 1.412, 26.636], [5.993, 2.825, 26.636], [5.993, 4.238, 24.639], [3.995, 0.0, 28.634], [3.995, 1.412, 30.631], [5.993, 2.825, 30.631], [5.993, 4.238, 28.634], [3.995, 5.65, 16.648], [3.995, 7.062, 18.646], [5.993, 8.475, 18.646], [5.993, 9.888, 16.648], [3.995, 5.65, 20.644], [3.995, 7.062, 22.641], [5.993, 8.475, 22.641], [5.993, 9.888, 20.644], [3.995, 5.65, 24.639], [3.995, 7.062, 26.636], [5.993, 8.475, 26.636], [5.993, 9.888, 24.639], [3.995, 5.65, 28.634], [3.995, 7.062, 30.631], [5.993, 8.475, 30.631], [5.993, 9.888, 28.634]]}, "superlattice_after_relaxing": {"cell_A": [[7.99, 0.0, 0.0], [0.0, 11.3, 0.0], [0.0, 0.0, 31.63]], "symbols": ["Si", "Si", "Ge", "Ge", "Ge", "Si", "Si", "Si", "Sn", "Si", "Ge", "Sn", "Ge", "Si", "Ge", "Si", "Si", "Ge", "Si", "Si", "Si", "Si", "Si", "Si", "Si", "Ge", "Ge", "Si", "Ge", "Ge", "Si", "Si", "Si", "Si", "Ge", "Ge", "Ge", "Si", "Si", "Si", "Sn", "Si", "Ge", "Sn", "Ge", "Si", "Ge", "Si", "Si", "Ge", "Si", "Si", "Si", "Si", "Si", "Si", "Si", "Ge", "Ge", "Si", "Ge", "Ge", "Si", "Si", "Ge", "Ge", "Ge", "Ge", "Ge", "Ge", "Ge", "Ge", "Ge", "Ge", "Ge", "Ge", "Ge", "Ge", "Ge", "Ge", "Ge", "Ge", "Ge", "Ge", "Ge", "Ge", "Ge", "Ge", "Ge", "Ge", "Ge", "Ge", "Ge", "Ge", "Ge", "Ge", "Ge", "Ge", "Ge", "Ge", "Ge", "Ge", "Ge", "Ge", "Ge", "Ge", "Ge", "Ge", "Ge", "Ge", "Ge", "Ge", "Ge", "Ge", "Ge", "Ge", "Ge", "Ge", "Ge", "Ge", "Ge", "Ge", "Ge", "Ge", "Ge", "Ge", "Ge", "Ge"], "positions_A": [[7.864, 0.087, 1.027], [7.934, 1.439, 2.96], [1.987, 2.77, 3.005], [2.106, 4.186, 1.012], [7.976, 0.006, 4.928], [7.966, 1.465, 6.874], [2.013, 2.756, 6.842], [1.985, 4.201, 4.956], [7.963, 5.655, 1.002], [7.972, 7.128, 3.079], [1.997, 8.422, 3.076], [1.983, 9.937, 0.979], [7.96, 5.609, 4.934], [7.94, 7.147, 6.771], [1.99, 8.417, 6.763], [2.032, 9.933, 4.924], [4.115, 0.048, 1.009], [4.045, 1.386, 3.013], [5.993, 2.819, 2.999], [5.886, 4.163, 1.042], [4.006, 11.269, 4.961], [4.016, 1.414, 6.839], [5.973, 2.799, 6.844], [6.0, 4.182, 4.927], [4.028, 5.61, 0.998], [4.02, 7.018, 2.957], [6.0, 8.524, 2.997], [6.001, 9.938, 1.013], [4.017, 5.548, 4.92], [4.05, 7.039, 6.87], [6.004, 8.521, 6.856], [5.957, 9.922, 4.959], [7.862, 0.111, 8.807], [7.928, 1.442, 10.754], [1.989, 2.765, 10.799], [2.103, 4.162, 8.788], [7.978, 0.002, 12.708], [7.993, 1.453, 14.643], [1.994, 2.79, 14.629], [1.983, 4.21, 12.739], [7.959, 5.656, 8.838], [7.967, 7.127, 10.924], [2.001, 8.414, 10.931], [1.981, 9.952, 8.844], [7.968, 5.613, 12.783], [7.962, 7.088, 14.68], [1.966, 8.474, 14.669], [2.021, 9.933, 12.774], [4.117, 0.069, 8.791], [4.053, 1.377, 10.817], [5.993, 2.828, 10.799], [5.888, 4.132, 8.817], [4.004, 11.266, 12.776], [3.991, 1.442, 14.629], [5.994, 2.773, 14.63], [6.003, 4.184, 12.735], [4.031, 5.594, 8.808], [4.026, 7.007, 10.766], [5.998, 8.533, 10.79], [6.004, 9.933, 8.786], [4.01, 5.554, 12.737], [4.019, 7.087, 14.654], [6.018, 8.464, 14.636], [5.968, 9.911, 12.767], [7.987, 0.033, 16.592], [7.987, 1.416, 18.615], [1.995, 2.834, 18.603], [1.992, 4.22, 16.577], [7.992, 0.003, 20.616], [7.99, 1.417, 22.619], [2.0, 2.83, 22.613], [1.999, 4.243, 20.609], [7.993, 0.008, 24.626], [7.998, 1.409, 26.639], [1.995, 2.841, 26.627], [1.998, 4.242, 24.616], [7.991, 0.005, 28.656], [7.958, 1.43, 30.668], [2.02, 2.788, 30.643], [2.002, 4.234, 28.648], [7.982, 5.66, 16.603], [7.989, 7.061, 18.611], [1.997, 8.482, 18.621], [1.994, 9.91, 16.639], [7.99, 5.659, 20.611], [7.99, 7.071, 22.605], [2.0, 8.48, 22.611], [2.0, 9.889, 20.617], [7.991, 5.654, 24.593], [7.996, 7.059, 26.586], [1.996, 8.486, 26.586], [2.0, 9.896, 24.598], [7.98, 5.647, 28.577], [7.962, 7.126, 30.505], [2.024, 8.42, 30.513], [2.013, 9.893, 28.579], [3.998, 0.029, 16.585], [3.998, 1.419, 18.605], [5.995, 2.835, 18.609], [5.995, 4.208, 16.578], [3.995, 0.007, 20.607], [3.998, 1.416, 22.61], [5.993, 2.832, 22.612], [5.993, 4.246, 20.611], [3.996, 0.01, 24.615], [3.992, 1.428, 26.614], [5.999, 2.82, 26.621], [5.996, 4.237, 24.619], [4.0, 0.013, 28.607], [4.028, 1.383, 30.637], [5.97, 2.861, 30.644], [5.99, 4.235, 28.616], [3.999, 5.637, 16.623], [3.996, 7.061, 18.617], [5.993, 8.486, 18.6], [5.995, 9.887, 16.581], [3.996, 5.66, 20.623], [3.998, 7.066, 22.625], [5.993, 8.485, 22.615], [5.992, 9.891, 20.608], [3.998, 5.653, 24.626], [3.993, 7.068, 26.625], [5.998, 8.474, 26.623], [5.994, 9.893, 24.623], [4.007, 5.651, 28.624], [4.03, 7.016, 30.656], [5.974, 8.542, 30.654], [5.982, 9.899, 28.618]]}, "run_times": ["r²SCAN+rVV10 relaxation of a strained layer in VASP, 2 runs (4 to 32 atoms): 65 to 1,425 s each on 16 vCPUs (AMD EPYC, Intel Xeon).", "r²SCAN and HSE06 levels of a strained layer in VASP, 2 runs (4 to 32 atoms): 246 to 1,495 s each on 16 vCPUs (Intel Xeon).", "r²SCAN levels of a strained layer, without and with spin–orbit coupling, in VASP, 2 runs (4 to 32 atoms): 62 to 450 s each on 16 vCPUs (Intel Xeon).", "r²SCAN relaxation of the superlattice in VASP (128 atoms): 1,303 s on 60 vCPUs (Intel Xeon)."]}